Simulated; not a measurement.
{"material": "A free film of polar orthorhombic (Pca2₁) Hf0.5Zr0.5O2 with (100) faces, 6 layers of cations thick, in a 1×2 cell, at its crystal's own lattice, bare, doped with 1 × (2 Dy for Hf and 1 O vacancy) in the cell", "series": ["A free film of polar orthorhombic (Pca2₁) Hf0.5Zr0.5O2 with (100) faces, 6 layers of cations thick, in a 1×2 cell, at its crystal's own lattice, bare, doped with 1 × (a dopant's neutral group) in the cell. What changes is the dopant.", "A free film of Hf0.5Zr0.5O2, 6 layers of cations thick, with 4 in each, at its crystal's own lattice, doped with 1 × (2 Dy for Hf and 1 O vacancy) in the cell. What changes is the phase and its face.", "A free film of a compound in the phase polar orthorhombic (Pca2₁) with (100) faces, 6 layers of cations thick, in a 1×2 cell, at its crystal's own lattice, bare, doped with 1 × (2 Dy for the host's cation and 1 O vacancy) in the cell. What changes is the compound."], "method": "Plane-wave PAW DFT in VASP 6.6.1, with static nuclei and a 600 eV cutoff, on a neutral periodic film of Zr12Hf10Dy2O47 with 14 Å of vacuum and a dipole correction. It was cut from the crystal's r²SCAN+rVV10 structure (indexed on a cell of 5.248, 5.039 and 5.061 Å at 90.0°, 90.2° and 90.0°), with a face of 5.039 × 10.123 Å at 90.0°. Hf and Zr fill alternate planes, which cross the film. The 4f shell of Dy is held in the core. Energies are on a 2×1 k-mesh that is shifted off Γ. Levels are on a 2×1 one with Γ, which can miss a band's edge, and so are HSE06's energies, as differences from r²SCAN+rVV10's. One-shot HSE06 is HSE06's energy and levels on r²SCAN+rVV10's orbitals, without self-consistency. There is no vibrational energy, substrate or electrode. The cell has 24 cation sites, 4 in each layer, so the dopants aren't dilute. At each depth the learned potential PET-MAD, with an electrostatic term of ours, searched their sites and surroundings, from the undoped film's r²SCAN+rVV10 structure. The dopants stay in the named layers of cations, or for an anion beside them, and anything that only balances their charge may lie about a layer further. The middle is only 2 layers under a face's, so it isn't the bulk. It is both central layers, which dopants may share, so the sign of the vacuum's step there can depend on which the search took. A dopant may also take a Zr's place, and that Zr then takes a nearby Hf's in its layer. r²SCAN+rVV10 relaxed the lowest few, with every atom free and steps from PET-MAD, and the other functionals' values are single points on the lowest that keeps the phase, or failing that the lowest. For the solution energy the undoped film takes up 2 cations of bixbyite Dy2O3 and gives off 2 cations of monoclinic HfO2. By our own mark, a doped film keeps its phase if the bonds of the half of its cations that lie furthest from the dopants are, as vectors, within 0.16 Å of the undoped film's on average.", "known_errors": ["r²SCAN+rVV10's segregation energies, against 4 estimated from annealed surfaces (Y in ZrO2 and Al2O3, Ca in MgO and Mg in Al2O3): 143% off on average (our mark is 50%), and 3 are too large in size; 4 of 4 have the right sign. This missed our marks. Their trends across dopants, and the solution energies, are unchecked.", "The crystals' ionisation energies in HSE06, one-shot or self-consistent, against 9 from photoemission on oxides and GaN: 7% off on average (our mark is 10%), and 3 are too large in size; the changes between them are 71% off (mark 50%), and 24 of 27 go the right way. This missed our marks.", "A search with twice the effort, from another seed, found a lower form, by over 0.05 eV a cell, in 3 of 35 of the dopants' depths that keep their phase. The largest gain was 1.05 eV a cell, or 70% of their mean solution energy.", "In PBEsol, Quantum ESPRESSO's energies for each area differ from VASP's by 1.1% on average, in 82 of our bare films.", "On average over the 306 of our bare Hf0.5Zr0.5O2 films that had both, one-shot HSE06 differs from self-consistent HSE06 by 0.2% in the energy for each area, +0.05 eV (+0.6%) in the ionisation energy and +0.13 eV (+2.4%) in the gap.", "A dopant's own empty level may be further off. One-shot gaps are wider than self-consistent ones by 10% in TiO2, 32% in CeO2, and within 5% of them in our other compounds that had both.", "A doped film often has several nearly tied forms, and which is lowest can change the vacuum's step by 1 eV, or as much as its whole size."], "doubts": ["Some of these results are doubtful; see the notes after them."], "thickness_at_the_crystal's_density_nm": 1.57, "segregation_energy_eV_per_Dy": {"about": "The film's energy with the dopants there, over that with them in its middle.", "in the top layer": {"r²SCAN+rVV10": -0.465, "r²SCAN": -0.391, "PBEsol": -0.408, "LDA": -0.504, "one-shot HSE06": -0.35, "methods_agree_on_the_sign": "yes"}, "in the second layer": {"r²SCAN+rVV10": -0.444, "r²SCAN": -0.451, "PBEsol": -0.504, "LDA": -0.477, "one-shot HSE06": -0.5, "methods_agree_on_the_sign": "yes"}}, "about_the_edges": "Against the vacuum beside each face. The film's own edges are its last filled and first empty levels, wherever in the film they lie.", "the_undoped_film's_own_edges_eV": {"r²SCAN+rVV10": {"top": {"ionisation_energy": 7.39, "electron_affinity": 3.5}, "bottom": {"ionisation_energy": 7.58, "electron_affinity": 3.69}, "gap": 3.89}, "one-shot HSE06": {"top": {"ionisation_energy": 8.16, "electron_affinity": 3.04}, "bottom": {"ionisation_energy": 8.35, "electron_affinity": 3.23}, "gap": 5.12}}, "about_the_sites": "Coordinations are Hoppe's effective ones, with their weighted bond lengths, and charges are Bader's. A vacancy's place is the undoped film's O site that is left over when the others are paired with the doped film's anions. Those often move so that two or more sites share the vacancy, and another of them, a few Å away, could then as well have been given.", "with_the_dopants": {"in the top layer": {"search": "PET-MAD relaxed 807 starts, of which 99 left the phase, and r²SCAN+rVV10 relaxed 4. Of PET-MAD's starts, 11 came from the forms that like dopants or hosts take. The others ended -0.42 (out of the phase), +0.00 and +0.01 eV from this one.", "r²SCAN+rVV10_change_in_the_bonds_far_from_them_A": 0.02, "that_change_in_each_layer_from_the_top_A": [0.85, 0.39, 0.14, 0.03, 0.01, 0.01], "solution_energy_eV_per_Dy": {"r²SCAN+rVV10": 0.13, "r²SCAN": 0.208, "PBEsol": 0.092, "LDA": -0.077, "one-shot HSE06": 0.213, "methods_agree_on_the_sign": "no"}, "change_from_the_undoped_film_in_the_top's_vacuum_over_the_bottom's_eV": {"r²SCAN+rVV10": -0.96, "r²SCAN": -0.97, "PBEsol": -0.93, "LDA": -0.92}, "the_film's_own_edges_eV": {"r²SCAN+rVV10": {"top": {"ionisation_energy": 6.43, "electron_affinity": 2.34}, "bottom": {"ionisation_energy": 7.59, "electron_affinity": 3.49}, "gap": 4.09}, "one-shot HSE06": {"top": {"ionisation_energy": 7.2, "electron_affinity": 2.0}, "bottom": {"ionisation_energy": 8.36, "electron_affinity": 3.16}, "gap": 5.2}}, "r²SCAN+rVV10_sites": [{"what": "Dy", "depth_under_the_top_layer_A": -0.28, "coordination": 4.7, "bond_A": 2.222, "bader_charge_e": 2.1}, {"what": "Dy", "depth_under_the_top_layer_A": -0.14, "distances_to_those_before_A": [4.3], "coordination": 5.3, "bond_A": 2.239, "bader_charge_e": 2.1}, {"what": "O vacancy", "depth_under_the_top_layer_A": -1.1, "distances_to_those_before_A": [2.5, 4.49]}]}, "in the second layer": {"search": "PET-MAD relaxed 809 starts, of which 121 left the phase, and r²SCAN+rVV10 relaxed 5. Of PET-MAD's starts, 13 came from the forms that like dopants or hosts take. The others ended +0.70 (out of the phase), +0.75, +0.83 and +0.84 eV from this one.", "r²SCAN+rVV10_change_in_the_bonds_far_from_them_A": 0.02, "that_change_in_each_layer_from_the_top_A": [0.99, 0.52, 0.1, 0.03, 0.01, 0.01], "solution_energy_eV_per_Dy": {"r²SCAN+rVV10": 0.151, "r²SCAN": 0.148, "PBEsol": -0.005, "LDA": -0.05, "one-shot HSE06": 0.063, "methods_agree_on_the_sign": "no"}, "change_from_the_undoped_film_in_the_top's_vacuum_over_the_bottom's_eV": {"r²SCAN+rVV10": -0.03, "r²SCAN": -0.02, "PBEsol": -0.02, "LDA": -0.02}, "the_film's_own_edges_eV": {"r²SCAN+rVV10": {"top": {"ionisation_energy": 7.37, "electron_affinity": 3.36}, "bottom": {"ionisation_energy": 7.59, "electron_affinity": 3.58}, "gap": 4.01}, "one-shot HSE06": {"top": {"ionisation_energy": 8.14, "electron_affinity": 2.93}, "bottom": {"ionisation_energy": 8.36, "electron_affinity": 3.15}, "gap": 5.21}}, "r²SCAN+rVV10_sites": [{"what": "Dy", "depth_under_the_top_layer_A": 2.39, "coordination": 6.6, "bond_A": 2.295, "bader_charge_e": 2.15}, {"what": "Dy", "depth_under_the_top_layer_A": 2.6, "distances_to_those_before_A": [4.79], "coordination": 5.4, "bond_A": 2.261, "bader_charge_e": 2.1}, {"what": "O vacancy", "depth_under_the_top_layer_A": 1.09, "distances_to_those_before_A": [4.2, 2.42]}]}, "in the middle": {"search": "PET-MAD relaxed 818 starts, of which 401 left the phase, and r²SCAN+rVV10 relaxed 6. Of PET-MAD's starts, 14 came from the forms that like dopants or hosts take. The others ended -0.17 (out of the phase), +0.07 (out of the phase), +0.07, +0.12 and +0.13 (out of the phase) eV from this one.", "r²SCAN+rVV10_change_in_the_bonds_far_from_them_A": 0.13, "that_change_in_each_layer_from_the_top_A": [0.01, 0.03, 0.12, 0.37, 0.42, 0.36], "solution_energy_eV_per_Dy": {"r²SCAN+rVV10": 0.595, "r²SCAN": 0.599, "PBEsol": 0.499, "LDA": 0.427, "one-shot HSE06": 0.563, "methods_agree_on_the_sign": "yes"}, "change_from_the_undoped_film_in_the_top's_vacuum_over_the_bottom's_eV": {"r²SCAN+rVV10": 0.42, "r²SCAN": 0.42, "PBEsol": 0.38, "LDA": 0.38}, "the_film's_own_edges_eV": {"r²SCAN+rVV10": {"top": {"ionisation_energy": 7.65, "electron_affinity": 3.6}, "bottom": {"ionisation_energy": 7.42, "electron_affinity": 3.38}, "gap": 4.05}, "one-shot HSE06": {"top": {"ionisation_energy": 8.42, "electron_affinity": 3.15}, "bottom": {"ionisation_energy": 8.19, "electron_affinity": 2.93}, "gap": 5.27}}, "r²SCAN+rVV10_sites": [{"what": "Dy", "depth_under_the_top_layer_A": 7.87, "coordination": 6.4, "bond_A": 2.243, "bader_charge_e": 2.09}, {"what": "Dy", "depth_under_the_top_layer_A": 7.87, "distances_to_those_before_A": [3.7], "coordination": 5.6, "bond_A": 2.219, "bader_charge_e": 2.07}, {"what": "O vacancy", "depth_under_the_top_layer_A": 9.08, "distances_to_those_before_A": [2.37, 2.09]}]}}, "r²SCAN+rVV10_structure_with_the_dopants_in_the_top_layer": {"cell_A": [[5.039, 0.0, 0.0], [0.0, 10.123, 0.0], [0.0, 0.0, 29.4]], "fractional_positions": {"O": "0.0145 0.7412 0.7612; 0.2037 0.2766 0.7533; 0.6692 0.0997 0.7476; 0.1435 0.9629 0.7006; 0.8891 0.5085 0.7006; 0.5023 0.7458 0.6891; 0.4033 0.5007 0.6726; 0.5412 0.2562 0.6710; 0.0285 0.2325 0.6679; 0.5887 0.9955 0.6642; 0.9968 0.7433 0.6635; 0.0765 0.0261 0.6078; 0.0144 0.5193 0.6070; 0.5308 0.7371 0.5975; 0.4878 0.2406 0.5865; 0.5059 0.4881 0.5846; 0.5355 0.9908 0.5796; 0.9938 0.2605 0.5749; 0.0559 0.7842 0.5718; 0.9253 0.5345 0.5185; 0.9251 0.0294 0.5169; 0.4516 0.7315 0.5059; 0.4403 0.2340 0.5017; 0.4501 0.4844 0.4936; 0.4513 0.9843 0.4928; 0.9192 0.2818 0.4801; 0.9227 0.7796 0.4795; 0.0367 0.5321 0.4281; 0.0398 0.0326 0.4276; 0.5134 0.7345 0.4160; 0.5181 0.2347 0.4144; 0.5098 0.4856 0.4024; 0.5123 0.9857 0.4023; 0.0419 0.7799 0.3895; 0.0426 0.2792 0.3893; 0.9341 0.5260 0.3372; 0.9348 0.0257 0.3368; 0.4619 0.7337 0.3279; 0.4601 0.2342 0.3271; 0.4591 0.9848 0.3083; 0.4592 0.4845 0.3082; 0.9400 0.7677 0.2998; 0.9389 0.2679 0.2996; 0.9785 0.4994 0.2445; 0.9782 0.9992 0.2442; 0.4739 0.7314 0.2393; 0.4738 0.2310 0.2388", "Dy": "0.8144 0.3149 0.7300; 0.7760 0.8906 0.7254", "Zr": "0.1810 0.6409 0.7139; 0.3299 0.1318 0.7133; 0.2905 0.8736 0.6348; 0.2540 0.3637 0.6287; 0.7288 0.8539 0.5397; 0.7094 0.3630 0.5369; 0.2458 0.8590 0.4491; 0.2465 0.3587 0.4481; 0.7222 0.8606 0.3589; 0.7206 0.3602 0.3588; 0.2350 0.8606 0.2696; 0.2358 0.3601 0.2695", "Hf": "0.7049 0.6037 0.6427; 0.7550 0.1348 0.6247; 0.2396 0.6146 0.5521; 0.2519 0.1036 0.5467; 0.7150 0.6093 0.4597; 0.7164 0.1087 0.4588; 0.2432 0.6113 0.3691; 0.2456 0.1105 0.3685; 0.7206 0.6155 0.2771; 0.7203 0.1156 0.2767"}}, "notes_on_the_results": {"doubts": ["The film with the dopants in the top layer is only metastable. Another, in which the bonds far from them change by 0.45 Å, lies 0.42 eV a cell lower in r²SCAN+rVV10. No barrier towards the lower film was calculated, so this one may only rest on a shoulder on the way there.", "With the host's own atoms put back, the film with the dopants in the second layer relaxes in PET-MAD to 1.64 eV over the undoped film, so its values probably include a lasting rearrangement of the host.", "The film with the dopants in the middle is only metastable. Another, in which the bonds far from them change by 0.29 Å, lies 0.17 eV a cell lower in r²SCAN+rVV10. No barrier towards the lower film was calculated, so this one may only rest on a shoulder on the way there.", "With the dopants in the middle, the bonds of a face's layer change by 0.36 Å, though the film passes our mark, so the values that count from it include that rearrangement.", "The undoped film may have such a lower form too, whether or not its own record has found one, so this doesn't show that the dopants cause it."]}, "run_times": ["a crystal's r²SCAN+rVV10 relaxation in VASP, with steps from PET-MAD, 2 runs (12 atoms): 281 to 473 s each on 16 vCPUs (AMD EPYC, Intel Xeon).", "a search of the faces with the learned potential PET-MAD, 4 runs (36 to 72 atoms): 195 to 496 s each on 16 vCPUs (AMD EPYC, Intel Xeon).", "a film's r²SCAN+rVV10 relaxation in VASP, with steps from PET-MAD, 20 runs (36 to 72 atoms): 713 to 2,247 s each on 16 vCPUs (AMD EPYC, Intel Xeon).", "a search of the dopants' sites with the learned potential PET-MAD, 12 runs (71 atoms): 295 to 670 s each on 32 vCPUs (AMD EPYC, Intel Xeon).", "a search of the dopants' sites with the learned potential PET-MAD, 8 runs (71 atoms): 39 to 143 s each on 8 vCPUs (AMD EPYC, Intel Xeon).", "a film's single points in VASP, in r²SCAN+rVV10, r²SCAN, PBEsol and the LDA, with Bader's charges by critic2, 4 runs (71 to 72 atoms): 1,575 to 2,067 s each on 16 vCPUs (AMD EPYC, Intel Xeon).", "a film's one-shot HSE06 single point in VASP, after one in r²SCAN+rVV10, 4 runs (71 to 72 atoms): 940 to 1,289 s each on 16 vCPUs (AMD EPYC).", "a crystal's single points in VASP, in r²SCAN+rVV10, r²SCAN, PBEsol and the LDA, with Bader's charges by critic2 (24 atoms): 302 s on 8 vCPUs (AMD EPYC).", "a crystal's one-shot HSE06 single point in VASP, after one in r²SCAN+rVV10, 2 runs (24 to 40 atoms): 170 to 562 s each on 16 vCPUs (AMD EPYC).", "a crystal's r²SCAN+rVV10 relaxation in VASP, with steps from PET-MAD (40 atoms): 1,267 s on 32 vCPUs (AMD EPYC).", "a crystal's single points in VASP, in r²SCAN+rVV10, r²SCAN, PBEsol and the LDA, with Bader's charges by critic2 (40 atoms): 959 s on 32 vCPUs (AMD EPYC).", "a crystal's single points in VASP, in r²SCAN+rVV10, r²SCAN, PBEsol and the LDA, with Bader's charges by critic2 (12 atoms): 176 s on 16 vCPUs (AMD EPYC).", "a crystal's one-shot HSE06 single point in VASP, after one in r²SCAN+rVV10 (12 atoms): 135 s on 8 vCPUs (AMD EPYC)."]}